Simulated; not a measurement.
{"material": "Pbca ZnSb(010) on Immm CsS(101)", "family": "junctions of semiconductors and insulators", "design": {"substrate": "CsS", "film": "ZnSb", "fit": 1}, "method": "One abrupt interface between two stoichiometric slabs in vacuum, at 0 K, with the film strained to the substrate. Indices are on the axes of each space group's standard setting. Each crystal was relaxed beforehand in r²SCAN+rVV10 in VASP. The learned potential PET-MAD ranked its faces and endings, and with D3 chose the arrangement, and but for magnetic metals and some other magnets set the film's thinning and inner displacements and each slab's far face, which DFT holds as they are. r²SCAN+rVV10 in our DFT code (PAW, 480 eV, dipole correction) relaxed up to 6 Å on each side of the interface, and the same atoms of each slab alone, for up to three pairs of endings. The values are those of the pair with the highest work of separation less the cost of its two cuts, which is the potential's less what the bare slabs gain in DFT. Band edges are those of the unstrained bulk crystals in HSE06, plus any spin–orbit shift, lined up by the atoms' potentials in each slab's middle, and followed to the interface along any field there. The spin–orbit shifts of CsS and ZnSb are from r²SCAN in VASP.", "check_against_measurements": {"summary": "The valence offsets were compared with published measurements on 103 pairs, whatever face was measured, and the conduction offsets on 40, many of them derived from measured gaps. They were 0.91 and 0.93 eV off (root mean square). Half of the valence offsets were within 0.38 eV, but 19 missed by over 1 eV, and the worst by 3.9 eV. Sorted afterwards, those with a face that is said to be made neutral by a partly filled plane, or with a warning of a field, did no better than predicting no change, and those with a gap of over 6 eV were about 1.2 eV off. The work and the dipole are unchecked. About a fifth of the library was added after this comparison: most of its magnets, ordered alloys and semimetals, every crystal of over 24 atoms, and those with Pr, Nd or a noble gas.", "properties": {"valence offset": {"bar": "missed, with a mean error in a change of 0.92 eV, against a bar of 0.35 and 1.76 for predicting no change", "least_change_taken_as_resolved": "0.95 eV"}, "conduction offset": {"bar": "missed, with a mean error in a change of 0.70 eV, against a bar of 0.35 and 1.42 for predicting no change", "least_change_taken_as_resolved": "0.95 eV"}}}, "known_limit": "Our DFT code often warns that a k-mesh, which is shifted off Γ, lacks the crystal's symmetry. For 107 bulk crystals with that warning, the HSE06 gaps were within 0.1 eV of VASP's. Its effect on the slabs is untested.", "warnings": ["Nothing tests how far the two crystals would react in time, or whether this interface could be grown. Other faces, endings or oxygen contents can give very different values."], "caution": "Some of these results are doubtful; see the notes after them.", "substrate": {"formula": "CsS", "space_group": "Immm", "lattice_lengths_A": [5.132, 7.331, 8.886], "face": "(101)", "cells_in_the_ending": 1, "outer_planes_before_relaxing": "Cs, S₂ at 1.2 Å, Cs at 2.4 Å", "on_the_relaxed_bare_face": "each element's outermost atom lies at a depth of 0.0 Å for Cs and 1.1 Å for S", "hse06_gap_eV": 2.7, "r2scan_rvv10_gap_without_spin_orbit_coupling_eV": 1.91, "spin_orbit_coupling_included": true, "bare_ionisation_energy_eV": 3.16, "bare_electron_affinity_eV": 0.46}, "film": {"formula": "ZnSb", "space_group": "Pbca", "lattice_lengths_A": [6.194, 7.691, 8.097], "face": "(010)", "cells_in_the_ending": 1, "outer_planes_before_relaxing": "Zn₂Sb₂, Zn₂Sb₂ at 1.5 Å", "on_the_relaxed_bare_face": "each element's outermost atom lies at a depth of 0.0 Å for Sb and 0.9 Å for Zn", "note": "The lattice lengths are the unstrained crystal's, and the bare levels the strained film's.", "hse06_gap_eV": 0.57, "r2scan_rvv10_gap_without_spin_orbit_coupling_eV": 0.43, "spin_orbit_coupling_included": true, "bare_ionisation_energy_eV": 4.52, "bare_electron_affinity_eV": 3.95}, "fit": "3 cells of ZnSb(010) on 4 of CsS(101), with [10-1] along [10-1], in 150.4 Å² and 224 atoms; the film is strained by +3.9% and −3.7% in the plane and +0.3% along its normal", "values": {"valence_offset_eV": -0.02, "conduction_offset_eV": -2.14, "work_of_separation_J_per_m2": 0.18, "shortest_distance_across_A": 3.73, "interface_dipole_eV": 1.34, "alignment": "between types I and II, as the two valence edges are nearly level"}, "standard_errors": {}, "definitions": {"valence_offset_eV": "The film's valence edge less the substrate's.", "conduction_offset_eV": "The film's conduction edge less the substrate's.", "work_of_separation_J_per_m2": "The energy to part the interface into two relaxed slabs, with the film still strained.", "shortest_distance_across_A": "The shortest distance between an atom of the substrate and one of the film.", "interface_dipole_eV": "How far joining raises the film's levels against the substrate's, from where a common vacuum level puts them."}, "search": ["the learned potential PET-MAD, with D3's dispersion, relaxed 32 placings, and has a work of separation of 0.26 J/m² for this one", "CsS ends, before relaxing and in one cell of its face, in Cs, S₂ at 1.2 Å, Cs at 2.4 Å", "ZnSb ends, before relaxing and in one cell of its face, in Zn₂Sb₂, Zn₂Sb₂ at 1.5 Å"], "other_endings": [], "bonding": "shortest distance across 3.73 Å (Sb–Cs, the film's atom first); contacts within 1.17 times their covalent radii and 0.7 Å of both atoms' shortest: Sb–Cs 4.0 per nm² at 3.73–4.43 Å, Zn–Cs 1.3 per nm² at 3.91–4.27 Å", "structure": {"cell_A": [[-8.349, 5.965, 0.0], [-8.524, -11.93, 0.0], [0.0, 0.0, 57.6]], "symbols": "Cs S S Cs Cs S S Cs Cs S S Cs Cs S S Cs Cs S S Cs Cs S S Cs Cs S S Cs Cs S S Cs Cs S S Cs Cs S S Cs Cs S S Cs Cs S S Cs Cs S S Cs Cs S S Cs Cs S S Cs Cs S S Cs Cs S S Cs Cs S S Cs Cs S S Cs Cs S S Cs Zn Zn Sb Sb Sb Sb Zn Zn Zn Zn Sb Sb Sb Sb Zn Zn Zn Zn Sb Sb Sb Sb Zn Zn Zn Zn Sb Sb Sb Sb Zn Zn Zn Zn Sb Sb Sb Sb Zn Zn Zn Zn Sb Sb Sb Sb Zn Zn Zn Zn Sb Sb Sb Sb Zn Zn Zn Zn Sb Sb Sb Sb Zn Zn Zn Zn Sb Sb Sb Sb Zn Zn Zn Zn Sb Sb Sb Sb Zn Zn Zn Zn Sb Sb Sb Sb Zn Zn Zn Zn Sb Sb Sb Sb Zn Zn Zn Zn Sb Sb Sb Sb Zn Zn Zn Zn Sb Sb Sb Sb Zn Zn Zn Zn Sb Sb Sb Sb Zn Zn Zn Zn Sb Sb Sb Sb Zn Zn Zn Zn Sb Sb Sb Sb Zn Zn Zn Zn Sb Sb Sb Sb Zn Zn", "substrate_atoms": 80, "positions_from_the_learned_potential_A": [[-10.94, -1.19, 6.77], [-9.1, -3.82, 7.89], [-7.86, -2.1, 7.88], [-5.96, -4.75, 9.04], [-8.87, -2.67, 11.14], [-6.96, -5.33, 12.32], [-5.74, -3.62, 12.32], [-12.18, -0.31, 13.5], [-6.78, -4.16, 15.59], [-6.92, -0.86, 16.77], [-9.96, -5.11, 16.77], [-10.09, -1.8, 17.94], [-4.69, -5.66, 20.04], [-11.14, -2.35, 21.21], [-9.91, -0.63, 21.21], [-8.0, -3.3, 22.36], [-10.92, -1.25, 24.54], [-8.99, -3.94, 25.54], [-7.82, -2.2, 25.6], [-5.93, -4.62, 27.03], [-4.63, -1.19, 6.77], [-2.79, -3.82, 7.89], [-1.56, -2.1, 7.88], [-8.0, 1.22, 9.04], [-2.56, -2.67, 11.14], [-9.01, 0.64, 12.32], [-7.78, 2.35, 12.32], [-5.88, -0.31, 13.5], [-8.83, 1.8, 15.59], [-0.61, -0.86, 16.77], [-3.65, -5.11, 16.77], [-3.79, -1.8, 17.94], [-6.74, 0.31, 20.04], [-4.83, -2.35, 21.21], [-3.61, -0.63, 21.21], [-10.03, 2.65, 22.36], [-4.61, -1.25, 24.54], [-11.06, 2.03, 25.58], [-9.84, 3.74, 25.57], [-7.88, 1.11, 26.52], [-15.2, -7.16, 6.77], [-4.84, 2.15, 7.89], [-12.12, -8.06, 7.88], [-10.22, -10.71, 9.04], [-13.13, -8.63, 11.14], [-2.7, 0.64, 12.32], [-10.0, -9.58, 12.32], [-7.92, 5.66, 13.5], [-2.52, 1.8, 15.59], [-11.18, -6.82, 16.77], [-5.7, 0.86, 16.77], [-5.83, 4.17, 17.94], [-0.43, 0.31, 20.04], [-6.87, 3.62, 21.21], [-14.17, -6.6, 21.21], [-12.26, -9.24, 22.39], [-15.14, -7.17, 24.61], [-4.71, 2.13, 25.64], [-12.0, -8.09, 25.6], [-1.58, 1.1, 26.36], [-8.89, -7.16, 6.77], [-7.06, -9.78, 7.89], [-5.82, -8.06, 7.88], [-12.26, -4.75, 9.04], [-6.82, -8.63, 11.14], [-13.27, -5.33, 12.32], [-12.05, -3.62, 12.32], [-10.14, -6.27, 13.5], [-13.09, -4.16, 15.59], [-4.88, -6.82, 16.77], [-7.91, -11.07, 16.77], [-8.05, -7.76, 17.94], [-11.0, -5.66, 20.04], [-9.09, -8.31, 21.21], [-7.87, -6.6, 21.21], [-14.3, -3.29, 22.44], [-8.79, -7.17, 24.61], [-15.24, -3.82, 25.69], [-13.99, -2.15, 25.64], [-12.28, -4.78, 27.06], [-7.05, 0.39, 49.9], [-9.3, -2.62, 49.9], [-5.2, -3.99, 50.82], [-11.17, -1.0, 50.83], [-6.81, -2.25, 49.25], [-9.55, 0.72, 49.24], [-4.74, -6.24, 49.1], [-3.27, -3.24, 49.11], [-7.09, 2.59, 46.85], [-9.23, -0.41, 46.84], [-5.19, -5.29, 46.66], [-11.24, -2.3, 46.66], [-6.99, -1.03, 45.41], [-9.33, 1.96, 45.42], [-13.42, -2.93, 45.25], [-11.34, 0.07, 45.26], [-7.14, 0.06, 42.99], [-9.22, -2.93, 42.99], [-5.18, -4.01, 42.82], [-11.19, -1.02, 42.84], [-7.02, -2.29, 41.56], [-9.36, 0.69, 41.55], [-5.06, -6.36, 41.4], [-2.98, -3.37, 41.4], [-7.13, 2.6, 39.13], [-9.21, -0.4, 39.13], [-5.21, -5.28, 38.98], [-11.23, -2.29, 38.97], [-6.99, -1.03, 37.69], [-9.33, 1.96, 37.7], [-13.42, -2.93, 37.53], [-11.34, 0.07, 37.54], [-7.14, 0.06, 35.27], [-9.22, -2.93, 35.28], [-5.18, -4.01, 35.11], [-11.19, -1.02, 35.12], [-7.03, -2.3, 33.86], [-9.33, 0.67, 33.86], [-5.07, -6.37, 33.68], [-2.94, -3.39, 33.7], [-7.41, 2.72, 31.42], [-8.87, -0.23, 31.41], [-5.42, -5.27, 31.25], [-11.01, -2.25, 31.27], [-6.96, -1.02, 29.71], [-9.39, 2.01, 29.77], [-13.5, -2.63, 30.6], [-11.26, 0.35, 30.6], [-7.1, -5.57, 49.9], [-9.36, -8.58, 49.9], [-13.61, -3.99, 50.82], [-11.23, -6.96, 50.83], [-6.87, -8.22, 49.25], [-9.6, -5.25, 49.24], [-13.15, -6.24, 49.1], [-11.68, -3.24, 49.11], [-7.15, -3.38, 46.85], [-9.28, -6.38, 46.84], [-13.6, -5.29, 46.66], [-11.3, -8.26, 46.66], [-7.05, -6.99, 45.41], [-9.38, -4.01, 45.42], [-4.96, 3.03, 45.25], [-11.4, -5.9, 45.26], [-7.2, -5.9, 42.99], [-9.28, -8.9, 42.99], [-13.59, -4.01, 42.82], [-11.25, -6.99, 42.84], [-7.08, -8.26, 41.56], [-9.41, -5.28, 41.55], [-13.47, -6.36, 41.4], [-11.39, -3.37, 41.4], [-7.18, -3.37, 39.13], [-9.26, -6.36, 39.13], [-13.62, -5.28, 38.98], [-11.29, -8.25, 38.97], [-7.05, -6.99, 37.69], [-9.38, -4.01, 37.7], [-4.96, 3.03, 37.53], [-11.4, -5.9, 37.54], [-7.2, -5.9, 35.27], [-9.28, -8.9, 35.28], [-13.59, -4.01, 35.11], [-11.25, -6.99, 35.12], [-7.08, -8.26, 33.88], [-9.4, -5.29, 33.87], [-13.48, -6.38, 33.69], [-11.37, -3.38, 33.67], [-7.5, -3.25, 31.43], [-8.91, -6.21, 31.45], [-13.81, -5.26, 31.27], [-11.12, -8.2, 31.31], [-7.08, -7.05, 29.72], [-9.4, -4.0, 29.71], [-5.05, 3.32, 30.55], [-11.26, -5.57, 30.75], [-15.51, -5.57, 49.9], [-9.24, 3.35, 49.9], [-5.14, 1.98, 50.82], [-2.76, -1.0, 50.83], [-6.75, 3.71, 49.25], [-1.14, 0.72, 49.24], [-4.68, -0.27, 49.1], [-11.74, -9.21, 49.11], [-7.21, -9.34, 46.85], [-0.82, -0.41, 46.84], [-5.13, 0.68, 46.66], [-2.83, -2.3, 46.66], [-6.93, 4.94, 45.41], [-9.44, -9.97, 45.42], [-5.01, -2.93, 45.25], [-2.94, 0.07, 45.26], [-15.61, -5.9, 42.99], [-9.16, 3.03, 42.99], [-5.12, 1.96, 42.82], [-2.78, -1.02, 42.84], [-6.96, 3.67, 41.56], [-9.47, -11.24, 41.55], [-5.0, -0.4, 41.4], [-11.45, -9.33, 41.4], [-7.24, -9.33, 39.13], [-0.8, -0.4, 39.13], [-5.15, 0.69, 38.98], [-2.82, -2.29, 38.97], [-6.93, 4.94, 37.69], [-9.44, -9.97, 37.7], [-5.01, -2.93, 37.53], [-2.94, 0.07, 37.54], [-15.61, -5.9, 35.27], [-9.16, 3.03, 35.28], [-5.12, 1.96, 35.11], [-2.78, -1.02, 35.12], [-6.97, 3.66, 33.86], [-9.45, -11.26, 33.86], [-5.02, -0.41, 33.68], [-11.42, -9.35, 33.69], [-7.49, -9.25, 31.48], [-0.45, -0.28, 31.42], [-5.35, 0.72, 31.27], [-2.64, -2.23, 31.31], [-15.44, -6.98, 29.66], [-9.44, -9.91, 29.82], [-5.12, -2.63, 30.66], [-2.84, 0.39, 30.67]], "relaxed_positions_A": [[-10.94, -1.19, 6.77], [-9.1, -3.82, 7.89], [-7.86, -2.1, 7.88], [-5.96, -4.75, 9.04], [-8.87, -2.67, 11.14], [-6.96, -5.33, 12.32], [-5.74, -3.62, 12.32], [-12.18, -0.31, 13.5], [-6.78, -4.16, 15.59], [-6.92, -0.86, 16.77], [-9.96, -5.11, 16.77], [-10.09, -1.8, 17.94], [-4.69, -5.66, 20.04], [-11.14, -2.35, 21.21], [-9.91, -0.63, 21.21], [-8.0, -3.3, 22.38], [-10.93, -1.26, 24.51], [-9.0, -3.96, 25.61], [-7.86, -2.2, 25.74], [-5.87, -4.68, 26.88], [-4.63, -1.19, 6.77], [-2.79, -3.82, 7.89], [-1.56, -2.1, 7.88], [-8.0, 1.22, 9.04], [-2.56, -2.67, 11.14], [-9.01, 0.64, 12.32], [-7.78, 2.35, 12.32], [-5.88, -0.31, 13.5], [-8.83, 1.8, 15.59], [-0.61, -0.86, 16.77], [-3.65, -5.11, 16.77], [-3.79, -1.8, 17.94], [-6.74, 0.31, 20.04], [-4.83, -2.35, 21.21], [-3.61, -0.63, 21.21], [-10.05, 2.66, 22.34], [-4.64, -1.24, 24.51], [-11.06, 2.04, 25.6], [-9.86, 3.76, 25.62], [-7.85, 1.13, 26.35], [-15.2, -7.16, 6.77], [-4.84, 2.15, 7.89], [-12.12, -8.06, 7.88], [-10.22, -10.71, 9.04], [-13.13, -8.63, 11.14], [-2.7, 0.64, 12.32], [-10.0, -9.58, 12.32], [-7.92, 5.66, 13.5], [-2.52, 1.8, 15.59], [-11.18, -6.82, 16.77], [-5.7, 0.86, 16.77], [-5.83, 4.17, 17.94], [-0.43, 0.31, 20.04], [-6.87, 3.62, 21.21], [-14.17, -6.6, 21.21], [-12.27, -9.24, 22.36], [-15.15, -7.14, 24.53], [-4.72, 2.17, 25.67], [-12.0, -8.07, 25.6], [-1.57, 1.11, 26.19], [-8.89, -7.16, 6.77], [-7.06, -9.78, 7.89], [-5.82, -8.06, 7.88], [-12.26, -4.75, 9.04], [-6.82, -8.63, 11.14], [-13.27, -5.33, 12.32], [-12.05, -3.62, 12.32], [-10.14, -6.27, 13.5], [-13.09, -4.16, 15.59], [-4.88, -6.82, 16.77], [-7.91, -11.07, 16.77], [-8.05, -7.76, 17.94], [-11.0, -5.66, 20.04], [-9.09, -8.31, 21.21], [-7.87, -6.6, 21.21], [-14.3, -3.28, 22.43], [-8.82, -7.16, 24.54], [-15.26, -3.81, 25.75], [-14.0, -2.13, 25.72], [-12.27, -4.82, 26.96], [-7.05, 0.4, 49.89], [-9.3, -2.61, 49.9], [-5.2, -3.98, 50.82], [-11.17, -0.99, 50.82], [-6.81, -2.24, 49.24], [-9.54, 0.73, 49.23], [-4.74, -6.23, 49.1], [-3.27, -3.23, 49.11], [-7.09, 2.6, 46.85], [-9.22, -0.4, 46.83], [-5.19, -5.28, 46.66], [-11.24, -2.29, 46.65], [-6.99, -1.02, 45.4], [-9.33, 1.97, 45.41], [-13.42, -2.92, 45.24], [-11.34, 0.08, 45.25], [-7.14, 0.07, 42.98], [-9.22, -2.92, 42.99], [-5.18, -4.0, 42.82], [-11.19, -1.01, 42.83], [-7.02, -2.28, 41.55], [-9.36, 0.7, 41.55], [-5.06, -6.35, 41.4], [-2.98, -3.36, 41.39], [-7.12, 2.61, 39.13], [-9.21, -0.39, 39.12], [-5.21, -5.27, 38.97], [-11.23, -2.28, 38.96], [-6.99, -1.02, 37.69], [-9.33, 1.97, 37.7], [-13.42, -2.92, 37.53], [-11.34, 0.08, 37.54], [-7.14, 0.07, 35.27], [-9.22, -2.92, 35.27], [-5.18, -4.0, 35.11], [-11.19, -1.01, 35.12], [-7.03, -2.31, 33.83], [-9.33, 0.66, 33.84], [-5.08, -6.37, 33.68], [-2.94, -3.39, 33.7], [-7.45, 2.75, 31.35], [-8.83, -0.18, 31.34], [-5.4, -5.28, 31.24], [-11.02, -2.28, 31.26], [-6.93, -1.0, 29.62], [-9.43, 2.02, 29.68], [-13.49, -2.68, 30.55], [-11.25, 0.31, 30.55], [-7.1, -5.56, 49.89], [-9.36, -8.57, 49.9], [-13.6, -3.98, 50.82], [-11.23, -6.95, 50.82], [-6.86, -8.21, 49.24], [-9.6, -5.24, 49.23], [-13.15, -6.23, 49.1], [-11.68, -3.23, 49.11], [-7.15, -3.37, 46.85], [-9.28, -6.37, 46.83], [-13.6, -5.28, 46.66], [-11.29, -8.25, 46.65], [-7.05, -6.98, 45.4], [-9.38, -4.0, 45.41], [-4.96, 3.04, 45.24], [-11.4, -5.89, 45.25], [-7.2, -5.89, 42.98], [-9.27, -8.89, 42.99], [-13.59, -4.0, 42.82], [-11.25, -6.98, 42.83], [-7.08, -8.25, 41.55], [-9.41, -5.27, 41.55], [-13.47, -6.35, 41.4], [-11.39, -3.36, 41.39], [-7.18, -3.36, 39.13], [-9.26, -6.35, 39.12], [-13.62, -5.27, 38.97], [-11.29, -8.24, 38.96], [-7.05, -6.98, 37.69], [-9.38, -4.0, 37.7], [-4.96, 3.04, 37.53], [-11.4, -5.89, 37.54], [-7.2, -5.89, 35.27], [-9.27, -8.89, 35.27], [-13.59, -4.0, 35.11], [-11.25, -6.98, 35.12], [-7.08, -8.27, 33.85], [-9.39, -5.3, 33.85], [-13.49, -6.38, 33.69], [-11.35, -3.38, 33.68], [-7.52, -3.21, 31.36], [-8.87, -6.16, 31.38], [-13.8, -5.28, 31.25], [-11.15, -8.23, 31.29], [-7.02, -7.02, 29.67], [-9.43, -3.98, 29.64], [-5.05, 3.27, 30.47], [-11.27, -5.63, 30.65], [-15.51, -5.56, 49.89], [-9.24, 3.36, 49.9], [-5.14, 1.99, 50.82], [-2.76, -0.99, 50.82], [-6.75, 3.72, 49.24], [-1.14, 0.73, 49.23], [-4.68, -0.26, 49.1], [-11.74, -9.2, 49.11], [-7.21, -9.33, 46.85], [-0.82, -0.4, 46.83], [-5.13, 0.69, 46.66], [-2.83, -2.29, 46.65], [-6.93, 4.95, 45.4], [-9.44, -9.96, 45.41], [-5.01, -2.92, 45.24], [-2.94, 0.08, 45.25], [-15.61, -5.89, 42.98], [-9.16, 3.04, 42.99], [-5.12, 1.97, 42.82], [-2.78, -1.01, 42.83], [-6.96, 3.68, 41.55], [-9.47, -11.23, 41.55], [-5.0, -0.39, 41.4], [-11.44, -9.32, 41.39], [-7.24, -9.32, 39.13], [-0.8, -0.39, 39.12], [-5.15, 0.7, 38.97], [-2.82, -2.28, 38.96], [-6.93, 4.95, 37.69], [-9.44, -9.96, 37.7], [-5.01, -2.92, 37.53], [-2.94, 0.08, 37.54], [-15.61, -5.89, 35.27], [-9.16, 3.04, 35.27], [-5.12, 1.97, 35.11], [-2.78, -1.01, 35.12], [-6.97, 3.65, 33.83], [-9.45, -11.28, 33.84], [-5.02, -0.41, 33.69], [-11.41, -9.35, 33.69], [-7.52, -9.21, 31.41], [-0.44, -0.25, 31.36], [-5.34, 0.69, 31.27], [-2.66, -2.25, 31.29], [-15.41, -6.96, 29.61], [-9.48, -9.9, 29.75], [-5.12, -2.67, 30.57], [-2.85, 0.36, 30.59]], "largest_force_eV_per_A": 0.026}, "notes_on_the_results": {"warnings": ["The calculated cell of CsS differs in shape from its measured one by over 5%, so the fit and the strains may not be the real crystal's.", "The comparison with measurements had no search of the whole zone, and took every spin–orbit shift from r²SCAN, so it doesn't test how the edges of ZnSb are found here."]}, "run_times": ["structure search with the learned potential PET-MAD and D3 (224 atoms): 363 s on 16 vCPUs (AMD EPYC).", "r²SCAN+rVV10 potentials and edges of a bulk crystal in our DFT code, 2 runs (4 to 16 atoms): 5 to 7 s each on 16 vCPUs (AMD EPYC).", "HSE06 band edges of a bulk crystal in our DFT code, 2 runs (4 to 16 atoms): 7 to 23 s each on 16 vCPUs (AMD EPYC).", "r²SCAN+rVV10 relaxation of a slab in our DFT code, 3 runs (80 to 224 atoms): 68 to 4,230 s each on 16 vCPUs (Intel Xeon).", "r²SCAN+rVV10 single point of a slab in our DFT code, 3 runs (80 to 224 atoms): 58 to 924 s each on 16 vCPUs (Intel Xeon).", "HSE06 band edges of CsS, at listed points and over the zone, in our DFT code (4 atoms): 16 s on 16 vCPUs (AMD EPYC).", "HSE06 band edges of ZnSb, at listed points and over the zone, in our DFT code (16 atoms): 21 s on 16 vCPUs (AMD EPYC)."]}